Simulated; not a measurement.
{"title": "On fluorinated β-Ga₂O₃(010), with 11.6 F per nm², SiBr(CH₃)₃ hands one Br to one Ga atom, and leaves with one of the surface's halogen atoms", "sort": "barrier of a ligand exchange", "process": "A model of a step in thermal atomic layer etching. Materials and reagents are varied systematically, so this pair needn't be a known or workable etch.", "equation": "F* + SiBr(CH₃)₃ → Br* + SiF(CH₃)₃", "notation": "A star marks what is bound to the surface. Each gas is the one written molecule, though some would condense or form dimers, as those of Al and Ga do strongly.", "surface": "fluorinated β-Ga₂O₃(010), with 11.6 F per nm². The reacting atom is one of the top Ga atoms, chosen for its bonds to F. It starts with 3 F and 2 O as neighbours, of which no F is terminal. Only paths that hand the ligand to that atom were searched.", "series": [{"series": "On fluorides and fluorinated surfaces, SiBr(CH₃)₃ hands one Br to a metal atom, and leaves with one of the surface's halogen atoms", "what_changes": "the surface", "here": "fluorinated β-Ga₂O₃(010), with 11.6 F per nm²"}, {"series": "On fluorinated β-Ga₂O₃(010), with 11.6 F per nm², a reagent hands one Br to one Ga atom, and leaves with one of the surface's halogen atoms", "what_changes": "the reagent", "here": "SiBr(CH₃)₃"}, {"series": "On fluorinated β-Ga₂O₃(010), with 11.6 F per nm², Si(CH₃)₃L hands one L to one Ga atom, and leaves with one of the surface's halogen atoms", "what_changes": "the ligand L", "here": "Br"}], "method": {"slab": "The slab was cut from the bulk crystal, with 6 planes, of which the lowest 2 are held. Some of the top layer's O were each exchanged for two F, at places that were sought with the learned potential PET-MAD and ranked in r²SCAN+rVV10. Its back has the same ending, which is held too. For this record DFT relaxed all but the 48 held atoms of the slab's 136 (Ga₄₈O₅₆F₃₂), in a periodic cell of 11.59 by 12.21 Å at 104° (1.37 nm²) that is 27.5 Å high.", "dft": "Plane-wave PAW DFT, with a cutoff of 570 eV (around which the plane waves fade out), the Γ point alone, Gaussian smearing of 0.02 eV and a dipole correction. Each gas is one molecule in a box, at the same cutoff. Structures were converged on r²SCAN+rVV10's own forces, to 0.03 eV/Å unless a doubt says otherwise, by our optimiser, in which a learned potential only chooses the next point. Each energy is then a single point with a search for lower electronic states, magnetic ones included. The values in HSE06-D3(BJ), rev-vdW-DF2, RPBE and ωB97M-V are such single points on r²SCAN+rVV10's structures, and not those methods' own minima or saddles. RPBE has no dispersion term, so can put a state that dispersion binds, as it does a large adsorbed molecule, far too high.", "search": "Paths were searched with the potential PET-MAD (PET-MAD-S 1.6, learned from r²SCAN without spin), with D3(BJ) added. From 16 choices of reacting atoms it relaxed 208 poses with the bonds half made, tried to climb from 38 of them to saddles, and drove the bonds from 20 other starts, and found 17 paths, repeats included. The choices were of these sorts: Si goes to a terminal F that isn't bonded to that Ga atom; Si goes to a bridging F of the same Ga atom; Si goes to a bridging F that isn't bonded to that Ga atom. 3 of the lowest paths were then tried in DFT. The record gives one that runs downhill from the gas if there is one, and otherwise the lowest, preferring those without side reactions. Each saddle has a negative curvature in DFT, and was followed down on both sides. A lower path, or another reaction altogether, may exist. Any barrier between the gas and the path's start wasn't searched for in DFT. Where a path's products lie above its saddle, it was ranked mostly by their energy in the potential. The potential also searched for deeper bound states, from about 30 starts in which the ligand had already passed.", "zero_point_terms": "They are harmonic, from the vibrations of 16 atoms at and around the reacting bonds, with all the others held. None is given for a value whose free molecule isn't wholly among those atoms.", "warnings": "The optimiser's points go through the program's interface for dynamics, which can warn of a trajectory's energy whenever the search jumps to an unrelated structure. A real change of electronic state at a given structure shows against its single point, and is then listed as a doubt."}, "known_errors": ["This sort missed our check against the temperatures at which chlorosilanes begin to exchange Cl for F on fluoride powders, which tests only an order. Over 14 cases, the path's highest point over the free reagent in r²SCAN+rVV10 put 16 of 22 like pairs (73%) in the measured order, where the mark was 75% and chance gives 50%. No other reagent or sort of surface was tested. Si(CH₃)₄, which doesn't react, lay above SiCl₄ on 5 of the 5 fluorides that have both values, where the mark was 5 of 6. No single step's measured barrier was found.", "A search with twice the effort and another seed led DFT to a highest saddle or a product over 0.1 eV lower in 8 of 28 repeated cases (by up to 1.19 eV), and to another sort of outcome in 3. On bare oxides alone, it found a lower one in 4 of 7. A finer k-mesh changed 14 cases' energies by 0.003 eV on average (0.4% of their mean size), and by at most 0.01.", "Molecules and crystals passed our check of the changes between like cases, against measured or tabulated enthalpies, which include the vibrations that these energies lack. r²SCAN+rVV10's mean errors, with their shares of the enthalpies' mean size, were 0.17 eV (5%) for 19 sublimations of halides, 0.10 eV (9%) for 13 gaseous dimers and adducts, 0.31 eV (33%) for 9 gas reactions that each exchange two to four F for Cl (half of it from InF₃ alone) and 0.33 eV (35%) for 4 reactions that form gaseous acetylacetonates. In the first two groups its values mostly lie above the enthalpies. On r²SCAN+rVV10's structures the four shares were 4, 8, 50 and 52% in HSE06-D3(BJ); 11, 10, 39 and 46% in rev-vdW-DF2; 43, 42, 41 and 53% in RPBE; 4, 5, 35 and 24% in ωB97M-V.", "Energies are electronic ones, extrapolated to no smearing, with no zero-point, thermal or entropy terms and no spin–orbit coupling. They hold for this slab and coverage, and the slab's size wasn't varied for this case."], "doubts": ["Some of these results are doubtful; see the notes after them."], "reacting_bonds": {"site_and_mechanism": "Si goes to a terminal F that isn't bonded to that Ga atom", "bonds_to_form": ["Br138–Ga125", "Si137–F134"], "bonds_to_break": ["Si137–Br138"], "bonds_free_to_break_or_stay": ["F134–Ga118"]}, "outcome": "One saddle was found on the path. This path's largest rise is from the path's end to the products apart. Off this path, a larger rise is the leaving molecule's desorption (with any later settling of the surface), after the exchange, from the most strongly bound state that a separate search found.", "values": [{"quantity": "barrier", "definition": "The energy of the saddle less that of the path's start.", "eV": {"r²SCAN+rVV10": 0.52, "HSE06-D3(BJ)": 0.51, "rev-vdW-DF2": 0.47, "RPBE": 0.45, "ωB97M-V": 0.5}, "agreement": "The slab's 4 methods with dispersion span 0.05 eV, or 10% of r²SCAN+rVV10's value.", "zero_point_term_to_add_eV": {"r²SCAN+rVV10": -0.01}}, {"quantity": "saddle's energy from the gas", "definition": "The energy of the saddle less that of the reactants apart. It's negative where the saddle lies below the gas's level.", "eV": {"r²SCAN+rVV10": -0.56, "HSE06-D3(BJ)": -0.54, "rev-vdW-DF2": -0.4, "RPBE": 0.65, "ωB97M-V": -0.55}, "agreement": "The slab's 4 methods with dispersion agree on the sign, and span 0.16 eV, or 29% of r²SCAN+rVV10's value. RPBE, without dispersion, has the opposite sign to r²SCAN+rVV10."}, {"quantity": "reverse barrier", "definition": "The energy of the saddle less that of the path's end.", "eV": {"r²SCAN+rVV10": 0.91, "HSE06-D3(BJ)": 0.92, "rev-vdW-DF2": 0.82, "RPBE": 0.78, "ωB97M-V": 0.94}, "agreement": "The slab's 4 methods with dispersion span 0.12 eV, or 13% of r²SCAN+rVV10's value.", "zero_point_term_to_add_eV": {"r²SCAN+rVV10": -0.02}}, {"quantity": "largest rise", "definition": "Each method's own largest rise from one state to a later one, between the reactants and the products, among the path's states that it calculated. In r²SCAN+rVV10 it's from the path's end to the products apart.", "eV": {"r²SCAN+rVV10": 0.58, "HSE06-D3(BJ)": 0.52, "rev-vdW-DF2": 0.47, "RPBE": 0.65, "ωB97M-V": 0.56}, "agreement": "The slab's 4 methods with dispersion span 0.11 eV, or 19% of r²SCAN+rVV10's value."}, {"quantity": "adsorption energy", "definition": "The energy of the path's start less that of the reactants apart. It's negative where the gas binds, before it reacts. Only places near the reacting sites were searched.", "eV": {"r²SCAN+rVV10": -1.09, "HSE06-D3(BJ)": -1.04, "rev-vdW-DF2": -0.87, "RPBE": 0.2, "ωB97M-V": -1.05}, "agreement": "The slab's 4 methods with dispersion agree on the sign, and span 0.22 eV, or 20% of r²SCAN+rVV10's value. RPBE, without dispersion, has the opposite sign to r²SCAN+rVV10."}, {"quantity": "reaction energy", "definition": "The energy of the products apart less that of the reactants apart. It's negative where the step releases energy. The surface after was relaxed from this path's end, and may not be in its lowest form.", "eV": {"r²SCAN+rVV10": -0.89, "HSE06-D3(BJ)": -0.93, "rev-vdW-DF2": -0.87, "RPBE": -0.69, "ωB97M-V": -0.92}, "agreement": "The slab's 4 methods with dispersion agree on the sign, and span 0.06 eV, or 7% of r²SCAN+rVV10's value. RPBE, without dispersion, has the same sign as r²SCAN+rVV10."}, {"quantity": "reaction energy before anything leaves", "definition": "The energy of the path's end less that of the reactants apart.", "eV": {"r²SCAN+rVV10": -1.47, "HSE06-D3(BJ)": -1.45, "rev-vdW-DF2": -1.22, "RPBE": -0.13, "ωB97M-V": -1.48}, "agreement": "The slab's 4 methods with dispersion agree on the sign, and span 0.26 eV, or 18% of r²SCAN+rVV10's value. RPBE, without dispersion, has the same sign as r²SCAN+rVV10."}, {"quantity": "desorption energy of what leaves", "definition": "The energy of the products apart less that of the path's end. It includes the surface's relaxation afterwards, and no barrier to it was searched for.", "eV": {"r²SCAN+rVV10": 0.58, "HSE06-D3(BJ)": 0.52, "rev-vdW-DF2": 0.35, "RPBE": -0.56, "ωB97M-V": 0.56}, "agreement": "The slab's 4 methods with dispersion agree on the sign, and span 0.23 eV, or 40% of r²SCAN+rVV10's value. RPBE, without dispersion, has the opposite sign to r²SCAN+rVV10."}, {"quantity": "reaction energy once the surface has settled", "definition": "The same equation's energy, with the surface after in the lowest form that a separate search found for the ligand on that atom. It was relaxed by DFT, at a cutoff of 570 eV throughout, and no path to it was calculated. This record's doubts don't cover that form.", "eV": {"r²SCAN+rVV10": -1.01, "rev-vdW-DF2": -0.98, "RPBE": -0.75, "HSE06-D3(BJ)": -1.09, "ωB97M-V": -0.99}, "agreement": "The slab's 4 methods with dispersion agree on the sign, and span 0.11 eV, or 11% of r²SCAN+rVV10's value. RPBE, without dispersion, has the same sign as r²SCAN+rVV10."}, {"quantity": "energy of the deepest bound state that a separate search found", "definition": "From the reactants apart. The potential proposed it, and DFT relaxed it. The way into it wasn't calculated. In it the exchange is done, and the molecule that is to leave is still adsorbed. It has the bonds Ga125–Br138 2.46, Ga126–Br138 2.51, Ga128–F132 2.01, F132–Si137 1.69, Si137–C139 1.85, Si137–C143 1.85 and Si137–C147 1.84 Å.", "eV": {"r²SCAN+rVV10": -2.2, "HSE06-D3(BJ)": -2.17, "rev-vdW-DF2": -1.87, "RPBE": -0.66, "ωB97M-V": -2.15}, "agreement": "The slab's 4 methods with dispersion agree on the sign, and span 0.33 eV, or 15% of r²SCAN+rVV10's value. RPBE, without dispersion, has the same sign as r²SCAN+rVV10."}, {"quantity": "rise from that state", "definition": "The energy of the leaving gas and the surface that this state leaves (which is lower than the surface after the step), less that state's. It is the leaving molecule's desorption (with any later settling of the surface), after the exchange, from the most strongly bound state that a separate search found. It matters only if the molecule reaches that state. The other values count from the path's own states.", "eV": {"r²SCAN+rVV10": 1.18, "HSE06-D3(BJ)": 1.08, "rev-vdW-DF2": 0.89, "RPBE": -0.09, "ωB97M-V": 1.17}, "agreement": "The slab's 4 methods with dispersion span 0.29 eV, or 25% of r²SCAN+rVV10's value. RPBE, without dispersion, has the opposite sign to r²SCAN+rVV10."}], "notes": ["Once the gas had left, the ligand moved to another atom, from Ga125 to Ga118.", "No rate is given, since the barrier or the vibrations that were calculated don't support one."], "states": {"about": "All of these are r²SCAN+rVV10's, unless a key names another method. An atom's number is its place in the cell, and a bonded neighbour is any atom within about 1.3 times the sum of the covalent radii, which at a saddle can be a mere contact. Energies count from the surface before the step, with any arriving gas far away. An imaginary wavenumber is from DFT's curvature along a direction that the optimiser's model gave, so its size is a lower limit. A slab's gap and edges are those of the whole thin slab at its k-points, surface states and underside included, so they aren't the material's own. Where a molecule has no bound empty level, its LUMO is a state of its box. The dipole is the whole cell's, and is positive where its positive end is on top.", "in_order": [{"state": "the surface before the step", "is": "a minimum", "lengths_Å": {"F134–Ga118": 1.74}, "bonded_neighbours_Å": {"Ga118": "F134 1.74, F122 1.99, O90 1.87, O116 1.87, O106 2.05", "Ga125": "O102 1.85, O116 1.87, F109 1.93, F131 1.94, F129 1.98", "F134": "Ga118 1.74"}, "bader_charges_e": {"Ga118": 2.07, "Ga125": 2.11, "F134": -0.72}, "gap_eV": {"r²SCAN+rVV10": 3.34, "HSE06-D3(BJ)": 4.58}, "band_edges_from_the_vacuum_eV": {"r²SCAN+rVV10": {"highest_filled": -8.92, "lowest_empty": -5.59}, "HSE06-D3(BJ)": {"highest_filled": -9.83, "lowest_empty": -5.24}}, "dipole_e_Å": 0.0}, {"state": "the arriving gas", "is": "a molecule of SiC₃H₉Br", "lengths_Å": {"Si137–Br138": 2.25}, "bonded_neighbours_Å": {"Si137": "C139 1.86, C143 1.86, C147 1.86, Br138 2.25", "Br138": "Si137 2.25"}, "bader_charges_e": {"Si137": 2.9, "Br138": -0.76}, "homo_lumo_gap_eV": {"r²SCAN+rVV10": 6.69, "HSE06-D3(BJ)": 6.89}}, {"state": "the path's start", "is": "a minimum", "energy_eV": -1.09, "lengths_Å": {"Br138–Ga125": 2.6, "Si137–F134": 3.13, "Si137–Br138": 2.34, "F134–Ga118": 1.76}, "bonded_neighbours_Å": {"Ga118": "F134 1.76, F122 2.00, O116 1.86, O90 1.87, O106 2.01", "Ga125": "O116 1.89, O102 1.91, F109 1.95, F131 2.01, F129 2.14, Br138 2.60", "F134": "Ga118 1.76", "Si137": "C147 1.85, C143 1.85, C139 1.86, Br138 2.34", "Br138": "Si137 2.34, Ga125 2.60"}, "bader_charges_e": {"Ga118": 2.06, "Ga125": 2.04, "F134": -0.74, "Si137": 2.87, "Br138": -0.6, "sum over the atoms from the gas": 0.23}, "gap_eV": {"r²SCAN+rVV10": 3.07, "HSE06-D3(BJ)": 4.0}, "dipole_e_Å": 0.83}, {"state": "the saddle", "is": "a saddle", "energy_eV": -0.56, "lengths_Å": {"Br138–Ga125": 2.41, "Si137–F134": 2.02, "Si137–Br138": 2.71, "F134–Ga118": 1.83}, "angles_deg": {"Si137–Br138–Ga125": 120, "Br138–Si137–F134": 73, "Ga118–F134–Si137": 151}, "imaginary_wavenumber_per_cm": 106, "bonded_neighbours_Å": {"Ga118": "F134 1.83, F122 1.95, O116 1.83, O90 1.85, O106 1.99", "Ga125": "O116 1.92, O102 1.93, F109 1.99, F131 2.03, F129 2.24, Br138 2.41", "F134": "Ga118 1.83, Si137 2.02", "Si137": "C143 1.85, C147 1.86, C139 1.87, F134 2.02, Br138 2.71", "Br138": "Ga125 2.41, Si137 2.71"}, "bader_charges_e": {"Ga118": 2.07, "Ga125": 1.98, "F134": -0.81, "Si137": 2.87, "Br138": -0.49}, "gap_eV": {"r²SCAN+rVV10": 2.73, "HSE06-D3(BJ)": 3.63}, "dipole_e_Å": 0.65}, {"state": "the path's end", "is": "a minimum", "energy_eV": -1.47, "lengths_Å": {"Br138–Ga125": 2.33, "Si137–F134": 1.73, "Si137–Br138": 3.9, "F134–Ga118": 1.93}, "bonded_neighbours_Å": {"Ga118": "O116 1.83, O90 1.87, O106 1.93, F134 1.93, F122 1.95", "Ga125": "O116 1.93, O102 1.94, F109 2.01, F131 2.03, F129 2.27, Br138 2.33", "F134": "Si137 1.73, Ga118 1.93", "Si137": "F134 1.73, C143 1.84, C147 1.84, C139 1.84", "Br138": "Ga125 2.33"}, "bader_charges_e": {"Ga118": 2.06, "Ga125": 1.96, "F134": -0.85, "Si137": 3.02, "Br138": -0.52}, "gap_eV": {"r²SCAN+rVV10": 2.29, "HSE06-D3(BJ)": 3.18}, "dipole_e_Å": 0.67}, {"state": "the surface after the step", "is": "a minimum", "lengths_Å": {"Br138–Ga125": 3.65}, "bonded_neighbours_Å": {"Ga118": "O116 1.88, O90 1.88, O106 2.05, F122 2.02, Br138 2.28", "Ga125": "O102 1.85, O116 1.87, F109 1.93, F131 1.94, F129 1.98", "Br138": "Ga118 2.28"}, "bader_charges_e": {"Ga118": 1.87, "Ga125": 2.1, "Br138": -0.48}, "gap_eV": {"r²SCAN+rVV10": 2.56, "HSE06-D3(BJ)": 3.47}, "band_edges_from_the_vacuum_eV": {"r²SCAN+rVV10": {"highest_filled": -8.02, "lowest_empty": -5.45}, "HSE06-D3(BJ)": {"highest_filled": -8.58, "lowest_empty": -5.11}}, "dipole_e_Å": 0.09, "other_bonds_since_the_reactants": "Ga118–Br138 formed"}, {"state": "the leaving gas", "is": "a molecule of SiC₃H₉F", "lengths_Å": {"Si137–F134": 1.61}, "bonded_neighbours_Å": {"F134": "Si137 1.61", "Si137": "F134 1.61, C139 1.86, C143 1.86, C147 1.86"}, "bader_charges_e": {"F134": -0.88, "Si137": 3.06}, "homo_lumo_gap_eV": {"r²SCAN+rVV10": 7.31, "HSE06-D3(BJ)": 7.63}}]}, "structures": {"about": "Positions in Å of the reacting groups and the atoms that hold them, with the vacuum along +z. The minima and saddles are r²SCAN+rVV10's. The slab is periodic in its plane, so two bonded atoms may be printed a cell apart.", "the path's start": "O90 4.22 4.10 13.36; O102 4.33 0.04 13.75; O106 1.61 3.92 13.51; F109 5.72 2.13 14.83; O116 2.85 2.14 14.88; Ga118 3.11 3.99 14.85; F122 2.76 5.95 14.85; Ga125 4.25 0.99 15.40; F129 5.97 -0.08 16.11; F131 2.76 -0.04 16.27; F134 3.90 4.28 16.40; Si137 5.84 3.27 18.62; Br138 4.31 1.66 17.91; C139 6.78 2.32 19.92; H140 7.31 1.48 19.48; H141 7.52 2.98 20.39; H142 6.12 1.95 20.70; C143 6.93 3.72 17.20; H144 7.37 2.82 16.78; H145 6.35 4.27 16.46; H146 7.74 4.36 17.58; C147 4.84 4.66 19.30; H148 4.35 5.21 18.49; H149 4.08 4.32 20.00; H150 5.51 5.34 19.83", "the saddle": "O90 4.24 4.11 13.34; O102 4.32 0.07 13.79; O106 1.61 3.94 13.48; F109 5.74 2.14 14.80; O116 2.81 2.18 14.90; Ga118 3.11 3.98 14.80; F122 2.79 5.91 14.87; Ga125 4.24 1.03 15.47; F129 6.03 -0.14 16.14; F131 2.71 -0.04 16.28; F134 4.10 4.23 16.32; Si137 4.24 4.41 18.33; Br138 4.51 1.78 17.74; C139 4.08 3.69 20.05; H140 4.90 3.03 20.33; H141 4.09 4.55 20.72; H142 3.14 3.16 20.20; C143 5.95 5.08 18.11; H144 6.63 4.29 17.81; H145 5.97 5.88 17.37; H146 6.30 5.47 19.07; C147 2.75 5.52 18.15; H148 2.93 6.30 17.41; H149 1.86 4.96 17.86; H150 2.53 5.98 19.12", "the path's end": "O90 4.19 4.12 13.43; O102 4.33 0.07 13.80; O106 1.56 3.96 13.47; F109 5.76 2.15 14.72; O116 2.79 2.18 14.86; Ga118 2.94 4.00 14.82; F122 2.90 5.95 14.87; Ga125 4.24 1.06 15.47; F129 6.05 -0.14 16.15; F131 2.73 -0.01 16.29; F134 2.36 4.33 16.63; Si137 2.30 5.25 18.10; Br138 4.59 2.15 17.51; C139 1.19 4.17 19.10; H140 1.62 3.18 19.22; H141 1.02 4.60 20.09; H142 0.22 4.07 18.61; C143 4.04 5.42 18.68; H144 4.44 4.51 19.12; H145 4.69 5.76 17.88; H146 4.06 6.20 19.45; C147 1.57 6.87 17.63; H148 2.18 7.37 16.88; H149 0.54 6.77 17.30; H150 1.57 7.52 18.51", "the deeper bound state": "O90 4.22 4.12 13.37; O102 4.31 0.01 13.66; O106 1.62 3.93 13.51; F109 5.68 2.11 14.77; O116 2.83 2.14 14.85; Ga118 3.13 3.98 14.88; F122 2.78 5.92 14.90; Ga125 4.17 0.94 15.26; Ga126 7.42 -0.95 15.25; Ga128 -1.51 0.97 15.34; F131 2.73 0.03 16.28; F132 -1.29 1.81 17.16; F134 3.98 4.07 16.41; Si137 -0.30 2.56 18.30; Br138 5.77 0.00 16.88; C139 0.56 1.15 19.13; H140 1.21 0.62 18.43; H141 1.19 1.52 19.94; H142 -0.15 0.44 19.55; C143 0.89 3.62 17.36; H144 0.37 4.40 16.81; H145 1.61 4.09 18.04; H146 1.45 2.97 16.68; C147 -1.45 3.47 19.41; H148 -2.01 4.22 18.86; H149 -2.15 2.79 19.90; H150 -0.89 3.98 20.20"}, "notes_on_the_results": {"doubts": ["This path leaves the surface 0.12 eV above its lowest form, so its reaction energy, and any rise to its products, overstate what the exchange has to cost."]}, "run_times": ["search for a molecule's low forms with the learned potential OrbMol-v2, 2 runs (14 atoms): 22 to 25 s each on 8 vCPUs (AMD EPYC, Intel Xeon).", "search for the step's paths with the learned potential PET-MAD and D3(BJ) (150 atoms): 5,220 s on 16 vCPUs (AMD EPYC).", "r²SCAN+rVV10 relaxation, with the learned potential PET-MAD choosing the steps, 11 runs (136 to 150 atoms): 41 to 240 s each on 16 vCPUs (AMD EPYC, Intel Xeon).", "r²SCAN+rVV10 single point, with a search for lower electronic states, 14 runs (136 to 150 atoms): 73 to 323 s each on 16 vCPUs (AMD EPYC, Intel Xeon, Intel Xeon 6975P-C).", "r²SCAN+rVV10 relaxation of a molecule in the DFT code, with the learned potential PET-MAD choosing the steps, 3 runs (14 atoms): 24 to 84 s each on 8 vCPUs (AMD EPYC, Intel Xeon).", "r²SCAN+rVV10 single point of a molecule in the DFT code, with a search for lower electronic states, 5 runs (14 atoms): 28 to 71 s each on 8 vCPUs (AMD EPYC, Intel Xeon).", "r²SCAN+rVV10 search for saddles and their ends in the DFT code, with the learned potential PET-MAD choosing the steps (150 atoms): 911 s on 16 vCPUs (AMD EPYC).", "rev-vdW-DF2 single point of a molecule in the DFT code, with a search for lower electronic states, 4 runs (14 atoms): 30 to 108 s each on 8 vCPUs (AMD EPYC, Intel Xeon).", "RPBE single point of a molecule in the DFT code, with a search for lower electronic states, 4 runs (14 atoms): 15 to 47 s each on 8 vCPUs (AMD EPYC, Intel Xeon).", "HSE06-D3(BJ) single point of a molecule in the DFT code, with a search for lower electronic states, 3 runs (14 atoms): 38 to 61 s each on 8 vCPUs (AMD EPYC, AMD EPYC 9755, Intel Xeon).", "ωB97M-V single point of a molecule in the DFT code, with a search for lower electronic states, 2 runs (14 atoms): 195 to 267 s each on 8 vCPUs (Intel Xeon).", "rev-vdW-DF2 single point, with a search for lower electronic states, 5 runs (136 to 150 atoms): 44 to 93 s each on 16 vCPUs (AMD EPYC, Intel Xeon, Intel Xeon 6975P-C).", "RPBE single point, with a search for lower electronic states, 5 runs (136 to 150 atoms): 32 to 102 s each on 16 vCPUs (AMD EPYC, Intel Xeon).", "HSE06-D3(BJ) single point, with a search for lower electronic states, 3 runs (136 atoms): 14 to 18 s each on one H200.", "ωB97M-V single point, with a search for lower electronic states, 3 runs (136 to 150 atoms): 35 to 53 s each on one H100.", "rev-vdW-DF2 single points on 4 structures in the DFT code, with a search for lower electronic states (150 atoms): 258 s on 16 vCPUs (AMD EPYC).", "RPBE single points on 4 structures in the DFT code, with a search for lower electronic states (150 atoms): 713 s on 16 vCPUs (Intel Xeon).", "HSE06-D3(BJ) single points on 4 structures in the DFT code, with a search for lower electronic states (150 atoms): 76 s on one H100.", "ωB97M-V single points on 4 structures in the DFT code, with a search for lower electronic states (150 atoms): 162 s on one H100.", "r²SCAN+rVV10 force constants by finite differences in the DFT code, 5 runs (136 to 150 atoms): 810 to 2,934 s each on 16 vCPUs (AMD EPYC, Intel Xeon).", "r²SCAN+rVV10 force constants by finite differences in the DFT code, 2 runs (14 atoms): 271 to 340 s each on 8 vCPUs (AMD EPYC 9755, Intel Xeon).", "search for bound states with the learned potential PET-MAD and D3(BJ) (150 atoms): 433 s on 16 vCPUs (AMD EPYC).", "HSE06-D3(BJ) single point, with a search for lower electronic states, 2 runs (136 to 150 atoms): 21 to 23 s each on one H100.", "ωB97M-V single point, with a search for lower electronic states, 2 runs (136 atoms): 35 to 46 s each on one H200.", "search for low forms with the learned potential PET-MAD and D3(BJ) (136 atoms): 1,212 s on 16 vCPUs (AMD EPYC).", "r²SCAN+rVV10 relaxation of a molecule in the DFT code, with the learned potential OrbMol-v2 choosing the steps, 2 runs (14 atoms): 19 to 38 s each on 16 vCPUs (AMD EPYC).", "HSE06-D3(BJ) single point of a molecule in the DFT code, with a search for lower electronic states (14 atoms): 12 s on one H100.", "ωB97M-V single point of a molecule in the DFT code, with a search for lower electronic states (14 atoms): 16 s on one H100.", "a run of the DFT code that needed more memory (14 atoms): 55 s on 8 vCPUs (AMD EPYC).", "ωB97M-V single point of a molecule in the DFT code, with a search for lower electronic states (14 atoms): 18 s on one H200."]}